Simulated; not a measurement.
{"title": "H₂O breaking the Si–C back bond of (*CH₂)₂(*O)SiF, on α-cristobalite SiO₂(101) with 4.9 single silanols per nm²", "sort": "cleavage of a back bond", "process": "chemical etching, by neutral molecules or atoms in a vacuum, with no ions, light or solvent", "equation": "(*CH₂)₂(*O)SiF + H₂O(g) → (*CH₂)(*O)SiF(OH) + *CH₃", "notation": "A star marks an atom that is bound to the rest of the solid, a dot a dangling bond, and (g) one molecule or atom in the gas.", "surface": "α-cristobalite SiO₂(101) with 4.9 single silanols per nm². CH₂ took the place of two of the O atoms that bind the reacting atom to the solid. On the reacting Si atom, F took the place of OH.", "molecules": ["H₂O, water"], "series": [{"series": "A molecule breaks one of a surface atom's bonds (the proton's relay: none; the surface: α-cristobalite SiO₂(101) with 4.9 single silanols per nm²; the site: 1; the bond: to *CH₂ (a back bond); the atom's end groups: F; the atom's bonds to the solid: 3; the atom's replaced neighbours: 2 CH₂)", "what_changes": "the etchant", "here": "H₂O"}, {"series": "A molecule breaks one of a surface atom's bonds (the etchant: H₂O; the proton's relay: none; the surface: α-cristobalite SiO₂(101) with 4.9 single silanols per nm²; the site: 1; the atom's end groups: F; the atom's bonds to the solid: 3; the atom's replaced neighbours: 2 CH₂; the kind of bond: one to the solid)", "what_changes": "the bond", "here": "to *CH₂ (a back bond)"}, {"series": "A molecule breaks one of a surface atom's bonds (the etchant: H₂O; the proton's relay: none; the surface: α-cristobalite SiO₂(101) with 4.9 single silanols per nm²; the site: 1; the atom's end groups: F; the atom's bonds to the solid: 3; the kind of bond: one to the solid)", "what_changes": "the atom's replaced neighbours, and where an atom has unlike bonds the one that breaks", "here": "2 CH₂, bond to *CH₂ (a back bond)"}], "method": {"slab": "The slab was cut from the bulk crystal, with two sheets of tetrahedra. Its lowest layers are held at the bulk's places, and their cut bonds are capped with H. Its top was annealed with the learned potential PET-MAD-S 1.6, and r²SCAN+rVV10 then chose among several forms. For this record DFT relaxed all but the 40 held atoms of the slab's 115 (Si₃₂C₂H₁₉O₆₁F), in a periodic cell of 12.86 by 12.86 Å at 99° (1.63 nm²) that is 22.5 Å high.", "dft": "Plane-wave PAW DFT, with a cutoff of 570 eV (around which the plane waves fade out), the Γ point alone, Gaussian smearing of 0.01 eV and a dipole correction. Each gas is one molecule in a box, at the same cutoff. Structures were converged on r²SCAN+rVV10's own forces, to 0.03 eV/Å unless a doubt says otherwise, by our optimiser, in which a learned potential only chooses the next point. Each energy is then a single point with a search for lower electronic states, magnetic ones included. The values in HSE06-D3(BJ), rev-vdW-DF2, RPBE and ωB97M-V are such single points on r²SCAN+rVV10's structures, and not those methods' own minima or saddles. RPBE has no dispersion term, so can put a state that dispersion binds, as it does a large adsorbed molecule, far too high.", "search": "Paths were searched with the potential PET-MAD (PET-MAD-S 1.6, learned from r²SCAN without spin), with D3(BJ) added. From 2 choices of reacting atoms it relaxed 179 poses with the bonds half made, tried to climb from 26 of them to saddles, and drove the bonds from 16 other starts, and found 42 paths, repeats included. 6 of the lowest paths were then tried in DFT. The record gives one that runs downhill from the gas if there is one, and otherwise the lowest, preferring those without side reactions. Each saddle has a negative curvature in DFT, and was followed down on both sides. A lower path, or another reaction altogether, may exist. Any barrier between the gas and the path's start wasn't searched for in DFT. Beside those counts, a second search from 40 new starts, with another learned potential, offered DFT two further paths. DFT also relaxed an adsorbed form that an earlier search had met on this surface, for this step or another. That gave the adsorbed complex.", "clusters": "A value “on a cluster” is the slab's in ωB97M-V, plus the named method's less ωB97M-V's on C2H11FO2Si2, which is cut from each structure around the reacting atoms, with H on its 5 cut bonds. A gas is its own cluster. Those runs are the DFT code's, all-electron and scalar-relativistic, with the functionals in x2c-TZVPPall with added diffuse functions, and with no counterpoise correction. CCSD(T) is on restricted Hartree–Fock orbitals, with a frozen core and frozen natural orbitals, in x2c-TZVPPall, and MP2 adds the step to x2c-QZVPPall with diffuse functions, without extrapolating. Whatever the cluster leaves out, such as most of a molecule's binding by dispersion, stays the hybrid's. As a test of the cut, the change from r²SCAN+rVV10 to ωB97M-V in the barrier differs by 0.04 eV between cluster and slab, or 2% of that value. The lowest product has a cluster of its own, around its reacting atoms and any other changed bonds, which is cut from the surface before the step too. No test of that cut is given.", "zero_point_terms": "They are harmonic, from the vibrations of 13 atoms at and around the reacting bonds, with all the others held.", "warnings": "The optimiser's points go through the program's interface for dynamics, which can warn of a trajectory's energy whenever the search jumps to an unrelated structure. A real change of electronic state at a given structure shows against its single point, and is then listed as a doubt."}, "known_errors": ["Where 17 saddles from the same search were set against experiments, mostly for small molecules on silicon and metals, r²SCAN+rVV10's energy from the gas was off by 0.38 eV on average (70% of their mean size), and too low in 16. Against seven measured activation energies of eliminations from silanes, halodisilanes and germanes in the gas, r²SCAN+rVV10 with zero-point terms was off by 0.18 eV on average (8%), and missed our mark on the changes between like reactions (0.28 eV off, or about 100% of their mean size). On those molecules ωB97M-V (7%) and CCSD(T) (5%) met our marks. The highest step of one atom's removal didn't predict the measured activation energies of eight whole etches of Si and SiO₂, and missed our mark. Three of those, all by halogens or their atoms, had a stage for which no path to a stable product was found, and the other five were off by 0.8 eV on average (about 80%).", "In a random 44 steps with a whole barrier, a harder search from another seed moved that by a mean 0.04 eV (3%), and lowered no highest saddle by over 0.05 eV, but in two it found only a barrier 0.3 or 0.5 eV (5 or 48%) higher. Of eight with a partial or stray path, it lowered one by 1.05 eV (75% of those barriers' mean). Of 11 with no barrier, it gave a saddle in one. ", "Energies are electronic ones, extrapolated to no smearing, with no zero-point, thermal or entropy terms and no spin–orbit coupling. They hold for this slab and coverage, and the slab's size wasn't varied for this case."], "reacting_bonds": {"mechanism_searched": "The reacting Si atom gains OH, and the C atom from which it parts gains H.", "site_and_mechanism": "directly", "bonds_to_form": ["Si81–O116", "C85–H117"], "bonds_to_break": ["O116–H117", "Si81–C85"]}, "outcome": "One saddle was found on the path.", "values": [{"quantity": "barrier", "definition": "The energy of the saddle less that of the adsorbed complex. The path itself starts 0.37 eV above the latter, and no barrier between those two was calculated.", "eV": {"r²SCAN+rVV10": 2.24, "CCSD(T) on a cluster": 2.47, "HSE06-D3(BJ)": 2.39, "rev-vdW-DF2": 2.29, "RPBE": 2.6, "ωB97M-V": 2.38}, "agreement": "The slab's 4 methods with dispersion span 0.15 eV, or 7% of r²SCAN+rVV10's value.", "zero_point_term_to_add_eV": {"r²SCAN+rVV10": -0.1}}, {"quantity": "saddle's energy from the gas", "definition": "The energy of the saddle less that of the reactants apart. It's negative where the saddle lies below the gas's level.", "eV": {"r²SCAN+rVV10": 1.55, "CCSD(T) on a cluster": 1.83, "HSE06-D3(BJ)": 1.74, "rev-vdW-DF2": 1.65, "RPBE": 2.26, "ωB97M-V": 1.74}, "agreement": "The slab's 4 methods with dispersion agree on the sign, and span 0.19 eV, or 12% of r²SCAN+rVV10's value. RPBE, without dispersion, has the same sign as r²SCAN+rVV10.", "zero_point_term_to_add_eV": {"r²SCAN+rVV10": -0.01}}, {"quantity": "reverse barrier", "definition": "The energy of the saddle less that of the path's end.", "eV": {"r²SCAN+rVV10": 2.19, "CCSD(T) on a cluster": 2.41, "HSE06-D3(BJ)": 2.19, "rev-vdW-DF2": 2.06, "RPBE": 1.98, "ωB97M-V": 2.3}, "agreement": "The slab's 4 methods with dispersion span 0.24 eV, or 11% of r²SCAN+rVV10's value.", "zero_point_term_to_add_eV": {"r²SCAN+rVV10": -0.13}}, {"quantity": "adsorption energy", "definition": "The energy of the adsorbed complex less that of the reactants apart. It's negative where the gas binds, before it reacts. Only places near the reacting sites were searched.", "eV": {"r²SCAN+rVV10": -0.69, "CCSD(T) on a cluster": -0.64, "HSE06-D3(BJ)": -0.65, "rev-vdW-DF2": -0.64, "RPBE": -0.35, "ωB97M-V": -0.64}, "agreement": "The slab's 4 methods with dispersion agree on the sign, and span 0.05 eV, or 7% of r²SCAN+rVV10's value. RPBE, without dispersion, has the same sign as r²SCAN+rVV10.", "zero_point_term_to_add_eV": {"r²SCAN+rVV10": 0.09}}, {"quantity": "reaction energy", "definition": "The energy of the path's end less that of the reactants apart. It's negative where the step releases energy. The product is the minimum in which this path ends, and may not be the lowest.", "eV": {"r²SCAN+rVV10": -0.64, "CCSD(T) on a cluster": -0.58, "HSE06-D3(BJ)": -0.45, "rev-vdW-DF2": -0.41, "RPBE": 0.28, "ωB97M-V": -0.56}, "agreement": "The slab's 4 methods with dispersion agree on the sign, and span 0.23 eV, or 36% of r²SCAN+rVV10's value. RPBE, without dispersion, has the opposite sign to r²SCAN+rVV10.", "zero_point_term_to_add_eV": {"r²SCAN+rVV10": 0.11}}, {"quantity": "reaction energy to the lowest product found", "definition": "The same equation's energy, to the lowest product found, which was built from another form of it by exchanging the places of unlike groups on one or two atoms, and relaxed by DFT. No path to that product was calculated. This case's series take this value. Its route or site: directly. In it Si81 is bonded to F115, O57, O116 and C78; C85 is bonded to H112, H111, H117 and Si61; O116 is bonded to H118 and Si81; H117 is bonded to C85.", "eV": {"r²SCAN+rVV10": -0.88, "CCSD(T) on a cluster": -0.83, "HSE06-D3(BJ)": -0.71, "rev-vdW-DF2": -0.67, "RPBE": 0.04, "ωB97M-V": -0.81}, "agreement": "The slab's 4 methods with dispersion agree on the sign, and span 0.21 eV, or 24% of r²SCAN+rVV10's value. RPBE, without dispersion, has the opposite sign to r²SCAN+rVV10."}], "rate_constants": {"about": "log₁₀ of rates in s⁻¹ over one saddle at one site, by harmonic transition-state theory. Each takes its method's energies, and r²SCAN+rVV10's quantum vibrations of the atoms that the zero-point terms cover, with those under 50 cm⁻¹ raised to that. The spread is that of the methods with dispersion. It isn't the whole error, since tunnelling, other paths, anharmonic motion and the other atoms' entropy are left out. None is given where a barrier is too low for the theory, or from a molecule that the method binds by under 3kT. They haven't been checked against measurements, and aren't rates of growth or etching.", "tables": [{"of": "From the gas over the saddle. It's for a free site and an ideal gas at 1 Torr, and holds while adsorbed molecules mostly desorb again. None is given where they would mostly fill the site.", "rates": [{"celsius": 25, "log10_per_second": {"r²SCAN+rVV10": null, "CCSD(T) on a cluster": -28.6, "HSE06-D3(BJ)": -27.0, "rev-vdW-DF2": -25.5, "RPBE": -35.8, "ωB97M-V": -27.1}}, {"celsius": 250, "log10_per_second": {"r²SCAN+rVV10": -12.9, "CCSD(T) on a cluster": -15.6, "HSE06-D3(BJ)": -14.7, "rev-vdW-DF2": -13.9, "RPBE": -19.7, "ωB97M-V": -14.8}, "spread_in_decades": 2.7}, {"celsius": 600, "log10_per_second": {"r²SCAN+rVV10": -7.0, "CCSD(T) on a cluster": -8.6, "HSE06-D3(BJ)": -8.1, "rev-vdW-DF2": -7.5, "RPBE": -11.1, "ωB97M-V": -8.1}, "spread_in_decades": 1.6}]}, {"of": "From the adsorbed complex over the saddle. The molecule can desorb instead, so this doesn't rank gases by how readily they react.", "rates": [{"celsius": 25, "log10_per_second": {"r²SCAN+rVV10": -24.3, "CCSD(T) on a cluster": -28.2, "HSE06-D3(BJ)": -26.7, "rev-vdW-DF2": -25.0, "RPBE": -30.4, "ωB97M-V": -26.6}, "spread_in_decades": 3.9}, {"celsius": 250, "log10_per_second": {"r²SCAN+rVV10": -8.9, "CCSD(T) on a cluster": -11.1, "HSE06-D3(BJ)": -10.3, "rev-vdW-DF2": -9.3, "RPBE": -12.4, "ωB97M-V": -10.2}, "spread_in_decades": 2.2}, {"celsius": 600, "log10_per_second": {"r²SCAN+rVV10": -0.7, "CCSD(T) on a cluster": -2.1, "HSE06-D3(BJ)": -1.6, "rev-vdW-DF2": -1.0, "RPBE": -2.8, "ωB97M-V": -1.5}, "spread_in_decades": 1.4}]}, {"of": "Backwards from the path's end over the saddle.", "rates": [{"celsius": 25, "log10_per_second": {"r²SCAN+rVV10": -22.3, "CCSD(T) on a cluster": -26.1, "HSE06-D3(BJ)": -22.4, "rev-vdW-DF2": -20.1, "RPBE": -18.9, "ωB97M-V": -24.2}, "spread_in_decades": 6.0}, {"celsius": 250, "log10_per_second": {"r²SCAN+rVV10": -7.4, "CCSD(T) on a cluster": -9.5, "HSE06-D3(BJ)": -7.4, "rev-vdW-DF2": -6.1, "RPBE": -5.4, "ωB97M-V": -8.4}, "spread_in_decades": 3.4}, {"celsius": 600, "log10_per_second": {"r²SCAN+rVV10": 0.6, "CCSD(T) on a cluster": -0.7, "HSE06-D3(BJ)": 0.6, "rev-vdW-DF2": 1.4, "RPBE": 1.8, "ωB97M-V": 0.0}, "spread_in_decades": 2.1}]}]}, "states": {"about": "All of these are r²SCAN+rVV10's, unless a key names another method. An atom's number is its place in the cell, and a bonded neighbour is any atom within about 1.3 times the sum of the covalent radii, which at a saddle can be a mere contact. Energies count from the surface before the step, with any arriving gas far away. An imaginary wavenumber is from DFT's curvature along a direction that the optimiser's model gave, so its size is a lower limit. Stiff vibrations are the harmonic ones above 1300 cm⁻¹, of the atoms around the reacting bonds alone. A slab's gap and edges are those of the whole thin slab at its k-points, surface states and underside included, so they aren't the material's own. Where a molecule has no bound empty level, its LUMO is a state of its box. The dipole is the whole cell's, and is positive where its positive end is on top.", "in_order": [{"state": "the surface before the step", "is": "a minimum", "lengths_Å": {"Si81–C85": 1.84}, "stiff_vibrations_per_cm": [1378, 1391, 3026, 3029, 3079, 3083], "bonded_neighbours_Å": {"Si81": "F115 1.60, O57 1.63, C78 1.83, C85 1.84", "C85": "H112 1.09, H111 1.10, Si81 1.84, Si61 1.85"}, "bader_charges_e": {"Si81": 3.18, "C85": -1.54}, "gap_eV": {"r²SCAN+rVV10": 6.31, "HSE06-D3(BJ)": 7.14}, "band_edges_from_the_vacuum_eV": {"r²SCAN+rVV10": {"highest_filled": -7.69, "lowest_empty": -1.39}, "HSE06-D3(BJ)": {"highest_filled": -8.39, "lowest_empty": -1.24}}, "dipole_e_Å": 0.1, "angles_deg": {"Si81–C85–Si61": 121}}, {"state": "the arriving gas", "is": "a molecule of H₂O", "lengths_Å": {"O116–H117": 0.96}, "stiff_vibrations_per_cm": [1643, 3811, 3912], "bonded_neighbours_Å": {"O116": "H117 0.96, H118 0.96", "H117": "O116 0.96"}, "bader_charges_e": {"O116": -1.14, "H117": 0.57}, "homo_lumo_gap_eV": {"r²SCAN+rVV10": 7.22, "HSE06-D3(BJ)": 7.97}}, {"state": "the adsorbed complex", "is": "a minimum off the path, the lowest that was found with the gas whole, which may lie at another site", "energy_eV": -0.69, "lengths_Å": {"O116–H117": 0.96, "O116–H102": 1.71, "H118–O97": 2.09}, "bonded_neighbours_Å": {"O97": "H101 0.97, Si73 1.63", "H102": "O98 0.99", "O116": "H117 0.96, H118 0.97", "H117": "O116 0.96", "H118": "O116 0.97"}, "bader_charges_e": {"O97": -1.45, "H102": 0.66, "O116": -1.18, "H117": 0.58, "H118": 0.62, "sum over the atoms from the gas": 0.03}, "gap_eV": {"r²SCAN+rVV10": 6.28, "HSE06-D3(BJ)": 7.13}, "dipole_e_Å": 0.06}, {"state": "the path's start", "is": "a minimum", "energy_eV": -0.33, "lengths_Å": {"Si81–O116": 3.79, "C85–H117": 4.07, "O116–H117": 0.96, "Si81–C85": 1.83}}, {"state": "the saddle", "is": "a saddle", "energy_eV": 1.55, "lengths_Å": {"Si81–O116": 1.78, "C85–H117": 1.45, "O116–H117": 1.16, "Si81–C85": 2.25}, "angles_deg": {"H117–O116–Si81": 79, "C85–Si81–O116": 74, "O116–H117–C85": 141, "Si81–C85–H117": 58}, "imaginary_wavenumber_per_cm": 1179, "stiff_vibrations_per_cm": [1385, 1395, 1879, 2905, 3032, 3058, 3107, 3619], "bonded_neighbours_Å": {"Si81": "O57 1.63, O116 1.78, F115 1.65, C78 1.85, C85 2.25", "C85": "H111 1.09, H112 1.11, Si61 1.84, Si81 2.25", "O116": "H118 0.97, H117 1.16, Si81 1.78", "H117": "O116 1.16"}, "bader_charges_e": {"Si81": 3.18, "C85": -1.33, "O116": -1.36, "H117": 0.54, "sum over the atoms from the gas": -0.19}, "gap_eV": {"r²SCAN+rVV10": 5.57, "HSE06-D3(BJ)": 6.31}, "dipole_e_Å": 0.26}, {"state": "the path's end", "is": "a minimum", "energy_eV": -0.64, "lengths_Å": {"Si81–O116": 1.62, "C85–H117": 1.08, "O116–H117": 2.0, "Si81–C85": 3.57}, "bonded_neighbours_Å": {"Si81": "F115 1.59, O116 1.62, O57 1.63, C78 1.84", "C85": "H117 1.08, H111 1.09, H112 1.10, Si61 1.83", "O116": "H118 0.97, Si81 1.62", "H117": "C85 1.08"}, "bader_charges_e": {"Si81": 3.26, "C85": -0.83, "O116": -1.46, "H117": 0.08, "sum over the atoms from the gas": -0.75}, "gap_eV": {"r²SCAN+rVV10": 6.43, "HSE06-D3(BJ)": 7.38}, "dipole_e_Å": 0.09}]}, "structures": {"about": "Positions in Å of the reacting groups and the atoms that hold them, with the vacuum along +z. The minima and saddles are r²SCAN+rVV10's. The slab is periodic in its plane, so two bonded atoms may be printed a cell apart.", "the path's start": "O57 5.24 11.08 11.64; Si61 7.49 14.04 11.85; C78 3.73 13.30 12.64; Si81 5.12 12.14 12.88; C85 6.66 13.09 13.20; H111 6.40 13.80 13.99; H112 7.40 12.42 13.62; F115 4.81 11.27 14.19; O116 7.42 10.78 15.57; H117 7.77 9.89 15.44; H118 6.49 10.71 15.31", "the saddle": "O57 5.31 11.11 11.66; Si61 7.44 14.05 11.84; C78 3.83 13.37 12.62; Si81 4.87 11.90 13.01; C85 6.63 13.29 13.30; H111 6.07 14.05 13.85; H112 7.54 13.17 13.92; F115 3.61 10.98 13.54; O116 5.78 11.25 14.40; H117 6.55 12.00 13.95; H118 5.85 10.28 14.42", "the path's end": "O57 5.03 10.66 11.73; Si61 7.59 14.39 11.79; C78 3.87 13.02 12.63; Si81 4.61 11.41 13.11; C85 6.84 14.17 13.45; H111 5.91 14.71 13.61; H112 7.60 14.63 14.10; F115 3.48 10.61 13.90; O116 5.83 11.40 14.18; H117 6.72 13.15 13.78; H118 6.61 10.92 13.89"}, "run_times": ["relaxations with the learned potential PET-MAD and D3(BJ) (115 atoms): 60 s on 8 vCPUs (AMD EPYC).", "r²SCAN+rVV10 relaxation, with the learned potential PET-MAD choosing the steps, 8 runs (115 to 118 atoms): 34 to 144 s each on 16 vCPUs (AMD EPYC, AMD EPYC 9755, Intel Xeon, Intel Xeon 6975P-C).", "r²SCAN+rVV10 single point, with a search for lower electronic states, 11 runs (115 to 118 atoms): 46 to 121 s each on 16 vCPUs (AMD EPYC, AMD EPYC 9755, Intel Xeon).", "search for the step's paths with the learned potential PET-MAD and D3(BJ) (118 atoms): 2,522 s on 16 vCPUs (AMD EPYC).", "starts for a second search with the learned potential PET-MAD and D3(BJ) (118 atoms): 307 s on 8 vCPUs (Intel Xeon).", "searches for saddles and their ends with a learned potential, and not DFT (118 atoms): 34 s on one shared H100.", "single points on a second search's paths with the learned potential PET-MAD and D3(BJ) (118 atoms): 110 s on 4 vCPUs (Intel Xeon).", "r²SCAN+rVV10 relaxation of a molecule in the DFT code, with the learned potential PET-MAD choosing the steps (3 atoms): 12 s on 8 vCPUs (AMD EPYC).", "r²SCAN+rVV10 single point of a molecule in the DFT code, with a search for lower electronic states (3 atoms): 12 s on 8 vCPUs (AMD EPYC).", "r²SCAN+rVV10 search for saddles and their ends in the DFT code, with the learned potential PET-MAD choosing the steps (118 atoms): 1,619 s on 16 vCPUs (Intel Xeon).", "rev-vdW-DF2 single point, with a search for lower electronic states, 2 runs (115 to 118 atoms): 42 to 72 s each on 16 vCPUs (AMD EPYC, AMD EPYC 9755).", "RPBE single point, with a search for lower electronic states, 2 runs (115 to 118 atoms): 24 to 57 s each on 16 vCPUs (AMD EPYC, AMD EPYC 9755).", "HSE06-D3(BJ) single point, with a search for lower electronic states (118 atoms): 14 s on one H100.", "ωB97M-V single point, with a search for lower electronic states (118 atoms): 26 s on one H100.", "rev-vdW-DF2 single point of a molecule in the DFT code, with a search for lower electronic states (3 atoms): 13 s on 8 vCPUs (AMD EPYC).", "RPBE single point of a molecule in the DFT code, with a search for lower electronic states (3 atoms): 6 s on 8 vCPUs (AMD EPYC).", "HSE06-D3(BJ) single point of a molecule in the DFT code, with a search for lower electronic states (3 atoms): 12 s on 8 vCPUs (AMD EPYC).", "ωB97M-V single point of a molecule in the DFT code, with a search for lower electronic states (3 atoms): 32 s on 8 vCPUs (AMD EPYC).", "HSE06-D3(BJ) single point, with a search for lower electronic states (115 atoms): 193 s on 16 vCPUs (AMD EPYC).", "ωB97M-V single point, with a search for lower electronic states (115 atoms): 487 s on 16 vCPUs (AMD EPYC).", "rev-vdW-DF2 single points on 3 structures in the DFT code, with a search for lower electronic states (118 atoms): 214 s on 16 vCPUs (AMD EPYC 9755).", "RPBE single points on 3 structures in the DFT code, with a search for lower electronic states (118 atoms): 96 s on 16 vCPUs (Intel Xeon 6975P-C).", "HSE06-D3(BJ) single points on 3 structures in the DFT code, with a search for lower electronic states (118 atoms): 60 s on one H100.", "ωB97M-V single points on 3 structures in the DFT code, with a search for lower electronic states (118 atoms): 74 s on one H100.", "r²SCAN+rVV10 force constants by finite differences in the DFT code, 4 runs (115 to 118 atoms): 446 to 1,807 s each on 16 vCPUs (AMD EPYC, AMD EPYC 9755, Intel Xeon).", "r²SCAN+rVV10 force constants by finite differences in the DFT code (3 atoms): 34 s on 8 vCPUs (AMD EPYC).", "single points of a molecule or a capped cluster in HSE06-D3(BJ), ωB97M-V, r²SCAN+rVV10, in a triple-zeta basis, in the DFT code, 6 runs (3 to 18 atoms): 4 to 33 s each on 8 vCPUs (AMD EPYC, AMD EPYC 9755, Intel Xeon).", "CCSD(T) of a molecule or a capped cluster in a triple-zeta basis, with MP2 in a quadruple-zeta one, in the DFT code, 5 runs (15 to 18 atoms): 60 to 103 s each on 16 vCPUs (AMD EPYC 9755, Intel Xeon).", "CCSD(T) of a molecule or a capped cluster in a triple-zeta basis, with MP2 in a quadruple-zeta one, in the DFT code (3 atoms): 4 s on 8 vCPUs (AMD EPYC)."]}